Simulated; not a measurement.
{"series": "Ca on In's site in In2O3, at each charge, as a scatterer of heat", "what_changes": "the charge", "about": "These values are gathered from the members' own records, and the series may have further members that aren't given here. A pair of members is compared in the methods that have both. The methods disagree on it if two put it in opposite orders, each by more than any stated margin, and it's otherwise too close to tell if one is within that margin. Signs are counted likewise. A percentage is null where the mean size is within the margin. Agreement between methods doesn't show that they're right.", "quantities": [{"quantity": "the thermal resistivity that 1e20 defects per cm³ add at 300 K, in m K/kW", "methods_and_checks": ["Each value is from VASP's force constants in that method, our T-matrix for one defect, and phono3py's Boltzmann equation, with our own sum over the three lowest branches. HSE06 and PBEsol take part of their force constants from r²SCAN, so the three aren't independent. Scattering by free carriers is left out, and for dopants that give them the measured added resistivity is typically four times r²SCAN's. For other impurities r²SCAN's is typically off by a factor of 1.6, either way. Both missed our pass mark of 1.5. Defects nearly always lower the conductivity, so the tally of signs says little here."], "members": [{"member": "a charge of +1", "note": "It's at 24d (0.2838, 0, 0.25).", "r²SCAN": 18.4, "HSE06": 13.0, "PBEsol": 17.5}, {"member": "a charge of −1", "note": "It's at 24d (0.2838, 0, 0.25).", "r²SCAN": 3.51, "HSE06": 3.25, "PBEsol": 3.67}], "agreement": {"all methods": {"on_each_member's_sign": {"agree": 2, "disagree": 0}, "on_each_pair's_order": {"agree": 1, "disagree": 0}}, "HSE06 against r²SCAN": {"on_each_member's_sign": {"agree": 2, "disagree": 0}, "on_each_pair's_order": {"agree": 1, "disagree": 0}, "mean_difference": -2.83, "mean_absolute_difference_as_percent_of_the_mean_size": 25.8, "mean_absolute_difference_in_changes_between_members_as_percent_of_their_mean_size": 34.5}, "PBEsol against r²SCAN": {"on_each_member's_sign": {"agree": 2, "disagree": 0}, "on_each_pair's_order": {"agree": 1, "disagree": 0}, "mean_difference": -0.37, "mean_absolute_difference_as_percent_of_the_mean_size": 4.8, "mean_absolute_difference_in_changes_between_members_as_percent_of_their_mean_size": 7.1}}}, {"quantity": "the fall in the conductivity, as a mean over directions, at 300 K with 1e20 defects per cm³, in per cent", "methods_and_checks": ["Each value is from VASP's force constants in that method, our T-matrix for one defect, and phono3py's Boltzmann equation, with our own sum over the three lowest branches. HSE06 and PBEsol take part of their force constants from r²SCAN, so the three aren't independent. Scattering by free carriers is left out, and for dopants that give them the measured added resistivity is typically four times r²SCAN's. For other impurities r²SCAN's is typically off by a factor of 1.6, either way. Both missed our pass mark of 1.5. Defects nearly always lower the conductivity, so the tally of signs says little here."], "members": [{"member": "a charge of +1", "note": "It's at 24d (0.2838, 0, 0.25).", "r²SCAN": 19.1, "HSE06": 13.8, "PBEsol": 17.6}, {"member": "a charge of −1", "note": "It's at 24d (0.2838, 0, 0.25).", "r²SCAN": 4.3, "HSE06": 3.8, "PBEsol": 4.3}], "agreement": {"margin": 1.0, "all methods": {"on_each_member's_sign": {"agree": 2, "disagree": 0}, "on_each_pair's_order": {"agree": 1, "disagree": 0}}, "HSE06 against r²SCAN": {"on_each_member's_sign": {"agree": 2, "disagree": 0}, "on_each_pair's_order": {"agree": 1, "disagree": 0}, "mean_difference": -2.9, "mean_absolute_difference_as_percent_of_the_mean_size": 24.8, "mean_absolute_difference_in_changes_between_members_as_percent_of_their_mean_size": 32.4}, "PBEsol against r²SCAN": {"on_each_member's_sign": {"agree": 2, "disagree": 0}, "on_each_pair's_order": {"agree": 1, "disagree": 0}, "mean_difference": -0.75, "mean_absolute_difference_as_percent_of_the_mean_size": 6.4, "mean_absolute_difference_in_changes_between_members_as_percent_of_their_mean_size": 10.1}}}, {"quantity": "the guest's mean stiffness against being moved alone, as a change in per cent from that of the atom that it replaces", "methods_and_checks": ["Each value is from VASP's force constants in that method, our T-matrix for one defect, and phono3py's Boltzmann equation, with our own sum over the three lowest branches. HSE06 and PBEsol take part of their force constants from r²SCAN, so the three aren't independent. Scattering by free carriers is left out, and for dopants that give them the measured added resistivity is typically four times r²SCAN's. For other impurities r²SCAN's is typically off by a factor of 1.6, either way. Both missed our pass mark of 1.5."], "members": [{"member": "a charge of +1", "note": "It's at 24d (0.2838, 0, 0.25).", "r²SCAN": -13.0, "HSE06": -15.0, "PBEsol": -15.0}, {"member": "a charge of −1", "note": "It's at 24d (0.2838, 0, 0.25).", "r²SCAN": -28.0, "HSE06": -30.0, "PBEsol": -30.0}], "agreement": {"margin": 2.0, "all methods": {"on_each_member's_sign": {"agree": 2, "disagree": 0}, "on_each_pair's_order": {"agree": 1, "disagree": 0}}, "HSE06 against r²SCAN": {"on_each_member's_sign": {"agree": 2, "disagree": 0}, "on_each_pair's_order": {"agree": 1, "disagree": 0}, "mean_difference": -2.0, "mean_absolute_difference_as_percent_of_the_mean_size": 9.8, "mean_absolute_difference_in_changes_between_members_as_percent_of_their_mean_size": 0.0}, "PBEsol against r²SCAN": {"on_each_member's_sign": {"agree": 2, "disagree": 0}, "on_each_pair's_order": {"agree": 1, "disagree": 0}, "mean_difference": -2.0, "mean_absolute_difference_as_percent_of_the_mean_size": 9.8, "mean_absolute_difference_in_changes_between_members_as_percent_of_their_mean_size": 0.0}}}]}